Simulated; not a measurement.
{"formula": "Ta6FeIn", "space_group": "Pm-3", "property": "magnetic moments under pressure", "method": {"name": "r²SCAN, from cells of slightly less and more volume with the shape and atoms relaxed, at 0 K", "program": "dft", "known_error": "In our tests of r²SCAN on three strongly magnetic metals, the net moment's fall with pressure was within 12% of the measured one in two of them, but three times too small in YFe₂, and in 29 crystals whose d ln m/d ln V was 1 or more, another meta-GGA found no magnetic order in half, and typically differed by a factor of two in the rest."}, "notes": ["The values leave out spin–orbit coupling.", "The remaining notes are on the crystal's structure and ground state.", "r²SCAN puts the magnetic metals Cr, Fe and Co too low in energy beside many of their compounds, so one that has been made can seem unstable, most of all where that element is among its competing phases.", "r²SCAN can give a metal moments that are too large, or that the real one lacks, and can choose the wrong order."], "values": {"log_moment_slope_with_log_volume": 1.7, "hydrostatic_bulk_modulus_GPa": 185}, "structure": {"cell": {"a": 5.199}, "sites": [["Ta", "6f", 0.2434, 0, 0.5], ["Fe", "1a", 0, 0, 0], ["In", "1b", 0.5, 0.5, 0.5]], "relaxed_in": "r²SCAN", "starting_structure": "a guess, made by putting other elements into a structure that a learned potential had relaxed, and scaling its cell"}, "ground_state": {"method": "r²SCAN", "program": "dft", "energy_above_hull_meV_per_atom": 96, "magnetic_order": "antiferromagnetic"}, "notes_on_the_results": {"notes": ["With 2% less and more volume (steps of 0.02 in ln V), and the shape and atoms relaxed, in the same magnetic order, the pressure changes by +3.84 and −3.54 GPa, which is a bulk modulus of 185 GPa.", "The integral of the spin density's size, which is 0.41 μB per atom, changes by −3.50% when squeezed and by +3.30% when stretched, so d ln m/d ln V is 1.70."]}, "run_times": {"this_property": ["r²SCAN relaxation in a fixed cell, 3 runs (16 atoms, 7×7×7 k-mesh, spin-polarised): from 12 s (2 steps) to 23 s (3 steps) on 16 vCPUs (AMD EPYC), summing to 48 s."]}}